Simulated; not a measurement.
{"formula": "Ca6NbO8", "space_group": "Fm-3m", "property": "magnetic ordering temperature, exchange couplings and magnons", "method": {"name": "r²SCAN fit to collinear orders' energies, with a classical Monte Carlo", "program": "The DFT code and UppASD 6.0.2", "known_error": "On insulators in our tests, it came within a quarter of the measured ordering temperature for 8 of 17, and was mostly too high."}, "notes": ["These values belong to the calculated collinear order, which may well not be the real one, and another order would have others.", "The couplings are from the energies of collinear orders, with the relaxed crystal held. 4 runs were made, in cells of up to 30 atoms. The k-meshes have 49 to 75 points. The order's distortion, which is averaged out of the structure, is left out of these runs too. It lowers the calculated order, so the model can understate that order's stability and its ordering temperature.", "The Curie–Weiss temperature is much rougher than an ordering temperature, and can have the wrong sign where couplings compete.", "With the same couplings, quantum spins S would have mean-field and Curie–Weiss temperatures (S + 1)/S times as large as these classical ones.", "The remaining notes are on the crystal's structure and ground state.", "r²SCAN can choose the wrong magnetic order, or give one to a crystal that really has none."], "caution": "Some of these results are doubtful; see the notes after them.", "values": {"neel_temperature_K": null}, "structure": {"cell": {"a": 9.494}, "sites": [["Ca", "24d", 0, 0.25, 0.25], ["Nb", "4a", 0, 0, 0], ["O", "8c", 0.25, 0.25, 0.25], ["O", "24e", 0.2199, 0, 0]], "relaxed_in": "r²SCAN", "starting_structure": "a calculated one from the Alexandria database"}, "ground_state": {"method": "r²SCAN", "program": "dft", "energy_above_hull_meV_per_atom": 53, "magnetic_order": "antiferromagnetic"}, "notes_on_the_results": {"notes": ["The fit is too poor for any of the figures below to be given as a value. Such a misfit comes from couplings of more than two spins, from orbitals that are filled differently in different orders, or from longer couplings than could be fitted.", "They are fitted to E = −Σ J e·e over pairs of unit vectors, so a positive J favours parallel spins. There is 1 coupling, out to 6.7 Å, which takes in those of longer bonds. The fit misses the energies by 23 meV per spin, where those energies span 37 meV per spin. The spins are Nb 1.0 μB, by the orders' net moments.", "The chief couplings in meV, each with the first atom's number of such neighbours and how their spins lie: Nb–Nb +1.87 (12 at 6.71 Å, 67% opposed).", "All of one atom's couplings add up to: Nb −7.48 meV. In such a sum each counts as positive where it favours this order. In the model, parallel spins lie 15 meV per spin below this order, with the structure held.", "Cooled in UppASD, the model ends in another collinear order, 15 meV per spin below this order. In that state the Nb–Nb pairs at 6.71 Å that are opposed in this order have a mean cosine of +1.00. The gain is under twice what the fit misses its own energies by, so it doesn't show which state is really lower.", "In a classical Monte Carlo (UppASD) the cooled state orders at 69 K, against 87 K in mean field. That state isn't the collinear order that was calculated. The Curie–Weiss temperature is +87 K.", "The remaining notes are on the crystal's structure and ground state.", "In its magnetic order, a distortion strains the crystal by up to 0.6% and shifts atoms by up to 0.06 Å, which is averaged out in the structure that is given.", "Without a U, the gap in r²SCAN of a compound with moments on an open d shell can be several times too narrow."]}, "run_times": {"this_property": ["r²SCAN single point, 4 runs (30 atoms, spin-polarised): from 8 s (49 k-points) to 15 s (75 k-points) on 16 vCPUs (AMD EPYC), summing to 41 s.", "UppASD, classical Heisenberg Monte Carlo temperature scan with the model's ground state (2 spins and 12 couplings per cell, supercells of some thousands of spins): 36 s on 16 vCPUs (AMD EPYC).", "Together these used 21 vCPU-minutes."]}}